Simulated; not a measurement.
{"formula": "Pt8In2As", "space_group": "P4/mmm", "property": "phonon spectrum", "method": {"name": "harmonic phonons by finite displacements in r²SCAN", "program": "The DFT code for the forces and phonopy 4.13 for the interpolation, with our own scripts for the force constants and sums", "known_error": "In our tests on crystals that r²SCAN makes metals without moments, the entropy at 298 K was typically 2% from the measured one and at worst 13% too low (13 crystals), the highest optical frequency at Γ, without any longitudinal shift, typically 4% and at worst 14% (14), and the zone's boundary wasn't tested."}, "notes": ["The force constants are from frozen waves at 7 distinct wavevectors, on a superlattice that is at least 11 Å across.", "The electrons are smeared by 0.15 eV, which weakens any anomaly that comes from the Fermi surface.", "The sums over the modes are given whether or not the crystal survives to each temperature, and leave out anharmonicity, thermal expansion and the electrons' part.", "The k-points can move a metal's low modes far: in our tests a denser mesh raised one by half in one metal, and made a large imaginary one real in another.", "An instability that the Fermi surface causes between the calculated wavevectors could be missed, as could a weak one to a uniform strain.", "The Debye temperature is that of a Debye spectrum with the same mean frequency, and can lie far from the usual one, which rests on the sound waves.", "The dispersion's lines are in the reciprocal axes of the conventional cell, and run from Γ up to the wave that doubles the primitive cell. A point with * is interpolated, which is least sure for the lowest branches, and can make a real mode imaginary.", "The values leave out spin–orbit coupling."], "values": {"has_imaginary_modes": false, "highest_frequency_cm-1": 236, "optical_frequencies_at_gamma_cm-1": [49, 49, 55, 55, 87, 87, 92, 95, 95, 97, 100, 102, 104, 110, 110, 116, 122, 133, 133, 139, 139, 166, 168, 168, 172, 172, 174, 205, 205, 226], "frequencies_at_zone_boundary_cm-1": {"Z": [26, 26, 32, 32, 56, 59, 67, 67, 82, 82, 93, 96, 96, 98, 104, 115, 116, 116, 119, 121, 121, 122, 154, 154, 154, 154, 164, 175, 177, 177, 204, 204, 226], "M": [55, 62, 62, 63, 69, 70, 70, 75, 77, 77, 82, 82, 84, 87, 92, 93, 93, 104, 107, 110, 122, 140, 159, 166, 172, 172, 178, 181, 181, 182, 219, 219, 236], "A": [57, 57, 57, 62, 69, 71, 71, 74, 74, 74, 83, 88, 88, 88, 92, 92, 92, 99, 108, 116, 117, 139, 160, 170, 171, 171, 178, 179, 181, 181, 219, 219, 236], "R": [62, 64, 72, 73, 75, 76, 79, 80, 82, 87, 87, 90, 94, 95, 99, 106, 111, 125, 126, 132, 140, 143, 144, 147, 148, 150, 154, 161, 164, 167, 198, 219, 224], "X": [62, 63, 68, 70, 75, 79, 79, 81, 82, 89, 90, 93, 93, 97, 97, 104, 106, 124, 133, 135, 139, 141, 142, 143, 148, 153, 154, 161, 165, 165, 198, 219, 224]}, "dispersion_cm-1": {"(ζ, 0, 0)": {"ζ = 0": [0, 0, 0, 49, 49, 55, 55, 87, 87, 92, 95, 95, 97, 100, 102, 104, 110, 110, 116, 122, 133, 133, 139, 139, 166, 168, 168, 173, 173, 174, 205, 205, 226], "ζ = 1/4*": [40, 42, 54, 54, 63, 68, 72, 83, 86, 86, 94, 95, 97, 97, 102, 109, 109, 116, 123, 129, 131, 134, 141, 146, 159, 162, 164, 165, 168, 171, 202, 211, 225], "ζ = 1/2": [62, 63, 68, 70, 75, 79, 79, 81, 82, 89, 90, 93, 93, 97, 97, 104, 106, 124, 133, 135, 139, 141, 142, 143, 148, 153, 154, 161, 165, 165, 198, 219, 224]}, "(ζ, ζ, 0)": {"ζ = 0": [0, 0, 0, 49, 49, 55, 55, 87, 87, 92, 95, 95, 97, 100, 102, 104, 110, 110, 116, 122, 133, 133, 139, 139, 166, 168, 168, 173, 173, 174, 205, 205, 226], "ζ = 1/4*": [43, 53, 56, 59, 62, 63, 76, 78, 88, 91, 91, 95, 98, 99, 106, 108, 109, 115, 116, 117, 118, 148, 148, 154, 154, 163, 165, 169, 170, 170, 204, 216, 228], "ζ = 1/2": [55, 62, 62, 63, 69, 70, 70, 75, 77, 77, 82, 82, 84, 87, 92, 93, 93, 104, 107, 110, 122, 140, 159, 166, 172, 172, 178, 181, 181, 182, 219, 219, 236]}, "(0, 0, ζ)": {"ζ = 0": [0, 0, 0, 49, 49, 55, 55, 87, 87, 92, 95, 95, 97, 100, 102, 104, 110, 110, 116, 122, 133, 133, 139, 139, 166, 168, 168, 173, 173, 174, 205, 205, 226], "ζ = 1/4*": [15, 15, 30, 41, 41, 62, 62, 81, 85, 85, 92, 95, 95, 99, 104, 111, 112, 112, 118, 122, 127, 127, 145, 145, 162, 162, 165, 175, 176, 176, 205, 205, 226], "ζ = 1/2": [26, 26, 32, 32, 56, 59, 67, 67, 82, 82, 93, 96, 96, 98, 104, 115, 116, 116, 119, 121, 121, 122, 154, 154, 154, 154, 164, 175, 177, 177, 204, 204, 226]}}, "density_of_states": {"bin_width_cm-1": 20, "percent_of_modes": [0, 1, 6, 16, 21, 13, 9, 9, 15, 1, 6, 3]}, "mean_frequency_cm-1": 119, "mean_frequency_by_element_cm-1": {"Pt": 106, "In": 136, "As": 191}, "debye_temperature_of_the_mean_frequency_K": 228, "widest_gap_cm-1": 15, "branch_groups": [{"branches": 30, "range_cm-1": [0, 182], "kinetic_energy_percent": {"Pt": 78, "In": 20}}, {"branches": 3, "range_cm-1": [197, 236], "kinetic_energy_percent": {"As": 77, "Pt": 22}}], "zero_point_energy_meV_per_atom": 22.1, "vibrational_free_energy_meV_per_atom": {"50 K": 21, "100 K": 15, "200 K": -11, "298 K": -48, "600 K": -207, "1000 K": -479}, "vibrational_entropy_J_per_K_mol_atoms": {"50 K": 6.0, "100 K": 16.9, "200 K": 31.9, "298 K": 41.4, "600 K": 58.5, "1000 K": 71.2}, "isochoric_heat_capacity_J_per_K_mol_atoms": {"50 K": 11.3, "100 K": 19.4, "200 K": 23.3, "298 K": 24.2, "600 K": 24.7, "1000 K": 24.9}, "isochoric_specific_heat_at_298_K_J_per_g_K": 0.143, "mean_on_site_force_constant_N_per_m": {"Pt": 147, "In": 135, "As": 173}, "rms_displacement_along_one_axis_at_298_K_Å": {"Pt": 0.075, "In": 0.075, "As": 0.072}, "rms_displacement_along_one_axis_at_0_K_Å": {"Pt": 0.031, "In": 0.035, "As": 0.037}, "rms_displacement_by_axis_at_298_K_Å": {"Pt": {"c": 0.075, "perpendicular to c": 0.075}, "In": {"c": 0.076, "perpendicular to c": 0.075}, "As": {"c": 0.07, "perpendicular to c": 0.073}}}, "structure": {"cell": {"a": 4.008, "c": 11.182}, "sites": [["Pt", "2e", 0, 0.5, 0.5], ["Pt", "2g", 0, 0, 0.3206], ["Pt", "4i", 0, 0.5, 0.1373], ["In", "2h", 0.5, 0.5, 0.3194], ["As", "1a", 0, 0, 0]], "relaxed_in": "r²SCAN", "starting_structure": "a calculated one from the Materials Project"}, "ground_state": {"method": "r²SCAN", "program": "dft", "energy_above_hull_meV_per_atom": 0, "magnetic_order": "none"}, "notes_on_the_results": {"notes": ["The zone's boundary is listed only where a wave doubles the cell. The softest mode there has 84% of its kinetic energy on Pt and 16% on In, and moves the atoms mostly perpendicular to c. Pt moves furthest."]}, "run_times": {"this_property": ["r²SCAN single point (11 atoms, 576 k-points): 25 s on 4 vCPUs (AMD EPYC).", "r²SCAN single point, 43 runs: from 26 s (11 atoms, 576 k-points) to 4.7 min (44 atoms, 144 k-points) on 16 vCPUs (AMD EPYC), summing to 83 min.", "phonopy, phonon spectrum and thermal properties from given force constants (11 atoms): 1 s on 4 vCPUs (AMD EPYC).", "phonopy, phonon density of states from given force constants (11 atoms): 2 s on 4 vCPUs (AMD EPYC).", "phonopy, phonon dispersion from given force constants (11 atoms): 2 s on 4 vCPUs (AMD EPYC).", "Together these used 22 vCPU-hours."]}}